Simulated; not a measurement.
{"series": "A molecule breaks one of a surface atom's bonds (the etchant: HX; the proton's relay: none; the surface: Si(100)-(2×1), with one X on each dimer atom; the site: 1; the bond: to *Si (a back bond); the atom's end groups: X; the atom's bonds to the solid: 3; the dopant: As)", "what_changes": "the halogen X", "about": "These values are gathered from the members' own records, and the series may have further members that aren't given here. A pair of members is compared in the methods that have both. The methods disagree on it if two put it in opposite orders, each by more than any stated margin, and it's otherwise too close to tell if one is within that margin. Signs are counted likewise. A percentage is null where the mean size is within the margin. Agreement between methods doesn't show that they're right.", "quantities": [{"quantity": "the barrier from the lowest earlier minimum on the surface to the saddle, in eV"}, {"quantity": "the largest rise on the whole way from the reactants to the products, any desorption included, in eV"}, {"quantity": "the saddle's energy from the gas, in eV"}, {"quantity": "the adsorption energy, in eV", "methods_and_checks": ["Plane-wave PAW DFT on slabs in VASP 6.6.1, with no zero-point terms. A learned potential proposed the structures, r²SCAN+rVV10 converged them, and any other method is a single point on those. Where 17 saddles from the same search were set against experiments, mostly for small molecules on silicon and metals, r²SCAN+rVV10's energy from the gas was off by 0.38 eV on average (70% of their mean size), and too low in 16. Against seven measured activation energies of eliminations from silanes, halodisilanes and germanes in the gas, r²SCAN+rVV10 with zero-point terms was off by 0.18 eV on average (8%), and missed our mark on the changes between like reactions (0.28 eV off, or about 100% of their mean size). On those molecules ωB97M-V (7%) and CCSD(T) (5%) met our marks. The highest step of one atom's removal didn't predict the measured activation energies of eight whole etches of Si and SiO₂, and missed our mark. Three of those, all by halogens or their atoms, had a stage for which no path to a stable product was found, and the other five were off by 0.8 eV on average (about 80%). These checks, and any counts of repeated searches, are from calculations in our DFT code, another code. The quickest 26 of 28 steps that were searched afresh in both codes had the same sort of outcome, though in one a search found only a part of the path. Their r²SCAN+rVV10 barriers and other energies differed by a mean 0.018 eV (under 2%), and by at most 0.05 eV but for two reaction energies (0.13 and 0.28 eV), whose searches probably found different products. The other 2 weren't compared. RPBE has no dispersion term, so can put a state that dispersion binds, as it does a large adsorbed molecule, far too high. The methods' agreement is therefore also counted without it."], "agreement": {"margin": 0.03, "all methods but RPBE": {"on_each_pair's_order": {"agree": 1, "disagree": 0}}, "all methods": {"on_each_pair's_order": {"agree": 1, "disagree": 0}}, "HSE06-D3(BJ) against r²SCAN+rVV10": {"on_each_pair's_order": {"agree": 1, "disagree": 0}, "mean_difference": 0.06, "mean_absolute_difference_as_percent_of_the_mean_size": 19.4}, "rev-vdW-DF2 against r²SCAN+rVV10": {"on_each_pair's_order": {"agree": 1, "disagree": 0}, "mean_difference": 0.05, "mean_absolute_difference_as_percent_of_the_mean_size": 16.1}, "RPBE against r²SCAN+rVV10": {"on_each_pair's_order": {"agree": 1, "disagree": 0}, "mean_difference": 0.335, "mean_absolute_difference_as_percent_of_the_mean_size": 108.1}}}, {"quantity": "the reaction energy, in eV", "methods_and_checks": ["Plane-wave PAW DFT on slabs in VASP 6.6.1, with no zero-point terms. A learned potential proposed the structures, r²SCAN+rVV10 converged them, and any other method is a single point on those. Where 17 saddles from the same search were set against experiments, mostly for small molecules on silicon and metals, r²SCAN+rVV10's energy from the gas was off by 0.38 eV on average (70% of their mean size), and too low in 16. Against seven measured activation energies of eliminations from silanes, halodisilanes and germanes in the gas, r²SCAN+rVV10 with zero-point terms was off by 0.18 eV on average (8%), and missed our mark on the changes between like reactions (0.28 eV off, or about 100% of their mean size). On those molecules ωB97M-V (7%) and CCSD(T) (5%) met our marks. The highest step of one atom's removal didn't predict the measured activation energies of eight whole etches of Si and SiO₂, and missed our mark. Three of those, all by halogens or their atoms, had a stage for which no path to a stable product was found, and the other five were off by 0.8 eV on average (about 80%). These checks, and any counts of repeated searches, are from calculations in our DFT code, another code. The quickest 26 of 28 steps that were searched afresh in both codes had the same sort of outcome, though in one a search found only a part of the path. Their r²SCAN+rVV10 barriers and other energies differed by a mean 0.018 eV (under 2%), and by at most 0.05 eV but for two reaction energies (0.13 and 0.28 eV), whose searches probably found different products. The other 2 weren't compared. RPBE has no dispersion term, so can put a state that dispersion binds, as it does a large adsorbed molecule, far too high. The methods' agreement is therefore also counted without it."], "agreement": {"margin": 0.03, "all methods but RPBE": {"on_each_pair's_order": {"agree": 1, "disagree": 0}}, "all methods": {"on_each_pair's_order": {"agree": 1, "disagree": 0}}, "HSE06-D3(BJ) against r²SCAN+rVV10": {"on_each_pair's_order": {"agree": 1, "disagree": 0}, "mean_difference": 0.165, "mean_absolute_difference_as_percent_of_the_mean_size": 36.3}, "rev-vdW-DF2 against r²SCAN+rVV10": {"on_each_pair's_order": {"agree": 1, "disagree": 0}, "mean_difference": 0.085, "mean_absolute_difference_as_percent_of_the_mean_size": 18.7}, "RPBE against r²SCAN+rVV10": {"on_each_pair's_order": {"agree": 1, "disagree": 0}, "mean_difference": 0.7, "mean_absolute_difference_as_percent_of_the_mean_size": 153.8}}}]}